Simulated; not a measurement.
{"formula": "TaSbO4", "space_group": "Pnna", "property": "a calculation that gave no result", "of": {"calculation": "a search for hops in a learned potential", "settings": {"ion": "O", "by": "vacancy"}}, "method": {"name": "a search for hops in a learned potential, for the crystal as relaxed in r²SCAN", "program": "UPET 0.3.1, and the DFT code"}, "notes": ["The remaining notes are on the crystal's structure and ground state.", "In a wide-gap oxide of Ti, V, Nb, Ta, Mo or W, the gap in r²SCAN is typically 0 to 15% below the measured edge of absorption, by our tests."], "structure": {"cell": {"a": 5.56, "b": 11.887, "c": 4.97}, "sites": [["Ta", "4d", 0.1236, 0.25, 0.25], ["Sb", "4c", 0.25, 0, 0.6958], ["O", "8e", 0.0808, 0.0948, 0.4165], ["O", "8e", 0.1513, 0.6991, 0.5075]], "relaxed_in": "r²SCAN", "starting_structure": "a calculated one from the Materials Project"}, "ground_state": {"method": "r²SCAN", "program": "dft", "energy_above_hull_meV_per_atom": 0, "magnetic_order": "none"}, "notes_on_the_results": {"notes": ["No barrier is given for O by vacancies, since the search in the learned potential failed to reach the saddle of a hop that may decide the barrier, and a second search, in PET-OMat, gave no sound path either. So DFT had no sound path to calculate. The search ran in the learned potential PET-MAD, in a supercell of 96 atoms that repeats every 11.1 Å, with the crystal's lattice held. The vacancy and its saddles were then relaxed again in a cell of 288 atoms (16.3 Å), whose energies are given. The potential has no notion of charge. In PET-MAD the perfect supercell is slightly unstable: relaxed from small random shifts, its atoms end up to 0.24 Å from their sites, and its energy falls by 0.8 meV per atom, or 0.08 eV in all. The hops are those of the distorted supercell, with one of each kind standing for the rest. The vacancy is lowest at O2. It is 0.32 eV higher at O1 (1 atom of Sb has moved 1.1 Å). Energies are counted from the vacancy's lowest form. The vacancy's lowest hops are one from O2 to O2, of 2.83 Å in the bc plane, with its saddle at 0.64 eV; one from O2 to O2, of 2.78 Å along a, at 0.80 eV; one from O2 to O1, of 2.71 Å, at 1.05 eV (1.42 in the smaller cell); one from O2 to O1, of 2.86 Å, at 1.05 eV (1.60 in the smaller cell); one from O2 to O1, of 2.79 Å, at 1.08 eV (0.80 in the smaller cell). Of 14 candidate hops, 8 were followed to a saddle. As the potential relaxes them, without DFT, the hops that it followed to a saddle cross the crystal in the ac plane at 0.80 eV, which is at best an upper limit. That figure doesn't count as a value. Halfway along, and roughly relaxed by the potential in the smaller cell, one hop whose saddle wasn't reached lies at 0.67 eV. The search broke down there, so that is no result. The search was then repeated with PET-OMat as the potential. As the potential relaxes them, without DFT, the hops that it followed to a saddle cross the crystal along ⟨101⟩ at 0.90 eV, which is at best an upper limit. That figure doesn't count as a value. Halfway along, and roughly relaxed by the potential in the smaller cell, 2 hops whose saddles weren't reached lie at 0.72 eV and 0.74 eV. The search broke down there, so that is no result. Every barrier, place, length and energy here, but the perfect crystal's, comes from structures that the learned potential relaxed and DFT didn't. Fixed settings of the search for hops, unless a run says otherwise: BFGS relaxes the defect's forms to 0.015 eV/Å or for 150 steps, whichever comes first. Each hop is first relaxed halfway along, in up to 5 of the roomiest ways past the atoms in between. Only hops that may bear on a barrier, and a few more, get a band, by one of those ways. Another way gets one only if its middle lies below that band's top, so a lower way can be missed. A band starts with 5 to 9 images between its ends, and has springs of 1 eV/Å² and the improved tangent. FIRE moves it to 0.3 eV/Å or for 25 steps, and then, with its top image climbing and looser limits for the others, to 0.04 eV/Å or for 80 steps. A band that passes a resting place is split there. A top image that hasn't settled is then moved on its own, by BFGS. A hop is given up if its ends relax to other places, if over 0.12 eV/Å is left on its top image, or if an atom jumps over 2.2 Å between images. In a larger cell BFGS relaxes each form and saddle to 0.01 eV/Å or for 110 steps, with a saddle kept from moving along its unstable mode, or along its band if none is found. It counts as lost there if its fastest atom's distance to one of its 4 nearest neighbours changes by over 0.3 Å. Any band still running 120 minutes into the search is stopped, and so is any relaxation at 180 minutes. Fixed settings of the denser bands in PET-MAD: up to 12 hops that still have no saddle, and may decide the easiest path or the barrier that was asked for, get such bands from two starts, and keep the lower. Those have 7 to 35 images between their ends, whatever number the run has set, and springs of 5 eV/Å². FIRE moves them whole for up to 250 steps, and only then do their top images climb, by BFGS. They are given up 220 minutes into the search, and in this potential the search's other two limits on time are 180 minutes longer than usual. Within one search, any second potential only recalculates the energies, with no atom moved, and its figures aren't given here."]}, "run_times": {"this_calculation": ["The learned potential PET-MAD, relaxations and nudged elastic bands for a vacancy's hops, then single points of the smaller cell in PET-OMat (95 atoms, at least 8 paths, minima and saddles relaxed again with 287 atoms): 37 min on 16 vCPUs (AMD EPYC).", "The learned potential PET-OMat, relaxations and nudged elastic bands for a vacancy's hops, then single points of the smaller cell in PET-MAD (95 atoms, at least 5 paths, minima and saddles relaxed again with 287 atoms): 17 min on 16 vCPUs (AMD EPYC).", "Together these used 14 vCPU-hours."]}}